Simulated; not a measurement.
{"title": "Mo dissolved in Ni₂Si", "series": ["Guests in Ni₂Si, between the sites", "Guests in Ni₂Si, on the Ni site", "Guests in Ni₂Si, on the Si site", "Mo in silicides, between the sites", "Mo in silicides, on a metal's site", "Mo in silicides, on a non-metal's site"], "method": "Plane-wave PAW DFT in our DFT code, in a neutral periodic cell of the ideal crystal, of fixed size, at 0 K, with no zero-point energy or spin–orbit coupling. The learned potential PET-OMat-S 1.0 proposed starting structures, and gives none of the values. r²SCAN relaxed them with quicker settings: a 2×2×2 k-mesh, a smearing of 0.2 eV, coarser grids, larger cores for a host's late metals, and plane waves that fade out around 390 eV. r²SCAN's energies are single points at those structures, on a 7×7×6 mesh (interpolated from a coarser one) with that cutoff at 510 eV and a search for lower electronic and magnetic states, and are extrapolated from a smearing of 0.1 eV to none. PBEsol, RPBE and optB86b-vdW gave single points on the coarse mesh, with spin only where r²SCAN has moments and with those structures stretched to each one's own lattice, and take r²SCAN's correction for the mesh.", "definitions": "A solution energy is that of putting one guest atom in the crystal, and is positive where that costs energy. The guest comes from body-centred cubic Mo. A removed host atom goes to a reservoir at either of two limits. Each is where the host meets that pure element (face-centred cubic Ni; diamond-cubic Si) or, if that comes first, where the other element's vacancies cost nothing. Each method has its own limits, which are named as in r²SCAN. These are outer bounds, which ignore antisites, the host's other compounds and any that the guest would form. A relaxation volume is by how much the defect would swell the crystal at a fixed shape (which the bulk modulus also assumes), from the cell's pressure. The strain energy is roughly what that swelling would take off the solution energy, and hasn't been taken off. A route's highest saddle includes the making of any vacancy, and so is its activation energy in equilibrium, along its easiest direction. Routes and sites that aren't listed aren't compared, and may be lower.", "known_errors": "These solution energies haven't been checked against measurements. Interstitials' barriers in compounds haven't been checked against measurements. In compounds, activation energies were on average 51% off the measured ones, and 9 of 10 were too high. That misses our mark for the values. In tests, a final mesh 1.6 times as dense moved 9 solution energies by 0.03 eV on average (0.9% of their size, and 0.06 eV at most). Cells of twice the size moved 15 solution energies by 0.05 eV on average (1.4% of their size, and 0.19 eV at most). VASP in our DFT code's place moved 9 solution energies by 0.01 eV on average (0.3% of their size, and 0.03 eV at most).", "doubts": ["Some of these results are doubtful; see the notes after them."], "host": {"name": "Ni₂Si", "structure": "Co₂Si type", "space_group": "Pnma (62)", "r²SCAN lattice constants, Å": [4.93, 3.698, 7.01], "r²SCAN bulk modulus, GPa": 219, "supercell": "96 sites, at least 10.19 Å from their images", "formation energy, eV per atom": {"r²SCAN": -0.53, "PBEsol": -0.62, "RPBE": -0.51, "optB86b-vdW": -0.54}, "r²SCAN mean Bader charges, e": {"Ni": -0.28, "Si": 0.56}, "r²SCAN chemical potentials, in eV from the pure elements'": {"Ni-rich": {"Ni": 0.0, "Si": -1.58}, "Si-rich": {"Ni": -0.79, "Si": 0.0}}}, "sites": {"on the Ni site": {"solution energy, eV": {"against pure Ni": {"r²SCAN": 1.01, "PBEsol": 1.1, "RPBE": 0.83, "optB86b-vdW": 0.93}, "Ni-rich": {"r²SCAN": 1.01, "PBEsol": 1.1, "RPBE": 0.83, "optB86b-vdW": 0.93}, "Si-rich": {"r²SCAN": 0.22, "PBEsol": 0.16, "RPBE": 0.06, "optB86b-vdW": 0.12}}, "agreement": "r²SCAN, PBEsol, RPBE and optB86b-vdW put its value against pure Ni from 0.83 to 1.10 eV, a spread of 27% of r²SCAN's value.", "in r²SCAN": {"guest's nearest atoms' distances, Å": {"Si": [2.43, 2.43, 2.46, 2.6, 2.6], "Ni": [2.63, 2.63, 2.64, 2.64, 2.66, 2.72, 2.76, 2.76]}, "guest's Bader charge, e": 0.43, "guest's Bader volume, Å³": 13.4, "guest's moment, μB": 0.0, "relaxation volume, Å³": 7.6, "those distances in the perfect crystal, Å": {"Si": [2.32, 2.32, 2.39, 2.55, 2.55], "Ni": [2.54, 2.54, 2.54, 2.54, 2.56, 2.61, 2.69, 2.69]}, "guest's distance from the site, Å": 0.09, "largest move of a host atom, Å": 0.2, "strain energy of the fixed cell, eV": 0.04, "atoms around the guest (x y z from it, Å)": "Si -1.45 -1.88 -0.54; Si -1.45 1.88 -0.54; Si 0.99 0.00 -2.25; Si 1.23 1.86 1.33; Si 1.23 -1.86 1.33; Ni 2.54 0.00 0.68; Ni -2.53 0.00 0.73; Ni 1.57 1.89 -0.96; Ni 1.57 -1.89 -0.96; Ni 0.68 0.00 2.57; Ni -2.04 0.00 -1.80; Ni -1.08 1.85 1.74; Ni -1.08 -1.85 1.74; Ni -0.43 1.79 -2.69; Ni -0.43 -1.79 -2.69; Si -1.60 0.00 2.95", "each Wyckoff site's energy over the lowest, with the quicker settings, eV": [["4c", 0.0], ["4c", 0.62]]}}, "on the Si site": {"solution energy, eV": {"against pure Si": {"r²SCAN": 2.88, "PBEsol": 2.98, "RPBE": 2.69, "optB86b-vdW": 2.73}, "Ni-rich": {"r²SCAN": 1.3, "PBEsol": 1.1, "RPBE": 1.15, "optB86b-vdW": 1.12}, "Si-rich": {"r²SCAN": 2.88, "PBEsol": 2.98, "RPBE": 2.69, "optB86b-vdW": 2.73}}, "agreement": "r²SCAN, PBEsol, RPBE and optB86b-vdW put its value against pure Si from 2.69 to 2.98 eV, a spread of 10% of r²SCAN's value.", "in r²SCAN": {"guest's nearest atoms' distances, Å": {"Ni": [2.4, 2.4, 2.41, 2.41, 2.43, 2.43, 2.49, 2.54, 2.65, 2.65], "Si": [2.93, 3.0, 3.0]}, "guest's Bader charge, e": 0.76, "guest's Bader volume, Å³": 12.6, "guest's moment, μB": 0.0, "relaxation volume, Å³": 5.9, "those distances in the perfect crystal, Å": {"Ni": [2.29, 2.29, 2.29, 2.3, 2.32, 2.32, 2.39, 2.55, 2.55, 2.68]}, "guest's distance from the site, Å": 0.18, "largest move of a host atom, Å": 0.16, "strain energy of the fixed cell, eV": 0.02, "atoms around the guest (x y z from it, Å)": "Ni -1.11 1.98 -0.77; Ni -1.11 -1.99 -0.77; Ni 0.80 1.92 1.21; Ni 0.80 -1.92 1.21; Ni 0.04 0.00 -2.43; Ni -0.68 0.00 2.34; Ni 2.47 0.00 0.32; Ni -2.51 0.00 0.34; Ni 1.35 1.87 -1.30; Ni 1.35 -1.88 -1.30; Si -2.20 0.00 -1.93; Si -1.83 1.84 1.50; Si -1.83 -1.84 1.50; Si 2.52 0.00 -1.97; Ni 1.80 0.00 2.77"}}, "added, as an interstitial": {"solution energy, eV": {"r²SCAN": 3.89, "PBEsol": 4.04, "RPBE": 3.37, "optB86b-vdW": 3.62}, "agreement": "r²SCAN, PBEsol, RPBE and optB86b-vdW put it from 3.37 to 4.04 eV, a spread of 17% of r²SCAN's value.", "in r²SCAN": {"form": "The guest is on a site of Ni, 0.11 Å from its centre. Empty or shared site: Ni (3.7 Å from the guest). An atom of Ni (2.7 Å from the guest) lies off the sites, 2.07 Å from an atom of Si. An atom of Ni (4.7 Å from the guest) lies off the sites, 2.04 Å from an atom of Si.", "guest's nearest atoms' distances, Å": {"Si": [2.43, 2.48, 2.5, 2.6, 2.61], "Ni": [2.63, 2.64, 2.66, 2.66, 2.67, 2.72, 2.76, 2.79, 2.83]}, "guest's Bader charge, e": 0.54, "guest's Bader volume, Å³": 13.2, "guest's moment, μB": 0.0, "relaxation volume, Å³": 24.9, "atoms around the guest (x y z from it, Å)": "Si -1.44 -1.89 -0.47; Si 1.01 -0.02 -2.27; Si -1.76 1.70 -0.50; Si 1.34 1.74 1.38; Si 1.20 -1.89 1.34; Ni 1.52 -1.91 -0.96; Ni 2.55 -0.11 0.67; Ni 0.03 2.66 -0.11; Ni -2.53 -0.10 0.81; Ni 0.66 -0.05 2.59; Ni 1.82 1.72 -1.07; Ni -2.11 -0.08 -1.77; Ni -1.15 1.77 1.82; Ni -1.06 -1.88 1.83; Ni -0.44 1.79 -2.57; Ni -0.45 -1.78 -2.64; Si -1.60 -0.04 3.03", "strain energy of the fixed cell, eV": 0.41}}}, "compared": {"Ni-rich": {"lowest of these sites": {"r²SCAN": "Ni site", "PBEsol": "Ni site", "RPBE": "Ni site", "optB86b-vdW": "Ni site"}, "each route's highest saddle over the guest on its lowest site, eV": {"as an interstitial": {"r²SCAN": 4.92, "PBEsol": 4.87, "RPBE": 4.4, "optB86b-vdW": 4.61}, "by Ni vacancies": {"r²SCAN": 2.85, "PBEsol": 2.92, "RPBE": 2.65, "optB86b-vdW": 2.81}}, "lowest of these routes": {"r²SCAN": "by Ni vacancies", "PBEsol": "by Ni vacancies", "RPBE": "by Ni vacancies", "optB86b-vdW": "by Ni vacancies"}}, "Si-rich": {"lowest of these sites": {"r²SCAN": "Ni site", "PBEsol": "Ni site", "RPBE": "Ni site", "optB86b-vdW": "Ni site"}, "each route's highest saddle over the guest on its lowest site, eV": {"as an interstitial": {"r²SCAN": 5.71, "PBEsol": 5.8, "RPBE": 5.17, "optB86b-vdW": 5.42}, "by Ni vacancies": {"r²SCAN": 2.06, "PBEsol": 1.98, "RPBE": 1.88, "optB86b-vdW": 2.0}}, "lowest of these routes": {"r²SCAN": "by Ni vacancies", "PBEsol": "by Ni vacancies", "RPBE": "by Ni vacancies", "optB86b-vdW": "by Ni vacancies"}}}, "notes_on_the_results": {"doubts": ["The route as an interstitial has doubts, which its own record lists."]}, "run_times": ["r²SCAN relaxation of the perfect supercell, in our DFT code (96 atoms): 31 s on 16 vCPUs (AMD EPYC).", "r²SCAN single points at the full cutoff, on the fine mesh with a search for lower electronic states, and on the coarse mesh, in our DFT code, 10 runs (96 to 97 atoms): 29 to 46 s each on one H100.", "single points in PBEsol, RPBE, optB86b-vdW, in our DFT code, 4 runs (96 to 97 atoms): 10 to 55 s each on one H100.", "relaxations of a reference crystal or molecule in each functional, in our DFT code, 8 runs (1 to 12 atoms): 6 to 52 s each on 8 vCPUs (AMD EPYC).", "a search for single sites' forms with the learned potential PET-OMat-S 1.0, which only proposes structures, 2 runs (96 atoms): 53 to 148 s each on 4 vCPUs (AMD EPYC, Intel Xeon).", "r²SCAN relaxations of one site, in our DFT code, 2 runs (96 atoms): 87 to 162 s each on 8 vCPUs (AMD EPYC, AMD EPYC 9755).", "a search for forms and paths with the learned potential PET-OMat-S 1.0, which only proposes structures (97 atoms): 3,465 s on 8 vCPUs (AMD EPYC).", "a stretch of the search for the lowest path, which is many r²SCAN relaxations and elastic bands, in our DFT code (97 atoms): 697 s on one H100."]}